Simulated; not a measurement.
{"material": "amorphous SiO₂/largely crystalline HfO₂ with an oxide layer of 75% Mg and 25% Li", "family": "dipole layers between amorphous silica and largely crystalline hafnia", "design": {"dopant": "Mg", "codopant": "Li", "share": 25}, "added_cations_1e14_per_cm2": {"Li": 1.81, "Mg": 5.44}, "method": "Learned potentials made this structure. NEP89 quenched the two films, and PET-MAD relaxed them, and then, with every mass set to 25 u, melted the middle of the stack at 5000 K, held it at 3200 K for 4.5 ps, cooled it to 1400 K in 9 ps and then to 100 K, and relaxed it. r²SCAN at 500 eV (PAW, Γ point, dipole correction) then relaxed it for up to 12 steps, towards 0.12 eV/Å. Atoms tagged 0 stayed where the potentials put them, and those tagged 2 moved as one body. The undoped stacks' and crystalline oxides' values were calculated beforehand in the DFT code, with the same PAW files. A threshold shift is the vacuum step of a blank, which is the same stack with a layer of HfO₂, less this stack's.", "check_against_measurements": "This method missed its check: for six elements, differences between mean shifts were 0.32 V off, where 0.25 was allowed and predicting no change gives 0.44. That supports a large change's direction, and not its size. The other quantities are unchecked. No measured shift was compared for Li.", "limits": "There is no silicon channel, gate metal or fixed charge, and the layer was put at the interface by hand. The potentials have no explicit long-range electrostatics. PET-MAD's energies favour large dipoles more than r²SCAN's do, so it probably exaggerates differences between layers. The slab's free faces can set its gap. The melt's height is fixed by an assumed volume for each oxide, which the added thickness mostly repeats.", "note": "This is one small glass. Its step scatters from glass to glass by 0.6 to 1.2 V, depending on the layer, so only the mean of many is a prediction. A state's shares are as the DFT code divides it among the atoms, and another division would give other shares.", "zero_of_the_shifts": "The blank only adds HfO₂ to HfO₂, which should shift nothing, yet its vacuum step lies 0.26 ± 0.05 V from that of the stack with no layer, for an unknown cause. So the zero of these shifts is unsure by about that much, and those from the blank were mostly more negative than the measured ones.", "threshold_shift_of_all_cells_V": {"mean": -0.521, "standard_error": 0.086, "cells": 126, "mean_from_the_stack_with_no_layer": -0.262}, "r2SCAN": {"vacuum_step_hafnia_less_silica_eV": -0.61, "slab_gap_eV": 3.779, "highest_filled_state_shares": {"O": 0.95, "Si": 0.0, "Hf": 0.04, "Mg": 0.0, "Li": 0.0}, "lowest_empty_state_shares": {"O": 0.43, "Si": 0.02, "Hf": 0.53, "Mg": 0.02, "Li": 0.0}, "threshold_shift_V": -0.445, "largest_force_left_eV_per_angstrom": 0.08, "dopants": {"Li": {"effective_coordination_number": 3.44, "oxygen_bond_angstrom": 2.039, "share_of_its_oxygens_on_Si": 0.14, "share_of_its_oxygens_on_Hf": 0.86}, "Mg": {"effective_coordination_number": 4.25, "oxygen_bond_angstrom": 2.016, "share_of_its_oxygens_on_Si": 0.5, "share_of_its_oxygens_on_Hf": 0.75}}, "Si_O_Si_bridges": 40, "oxygens_on_one_Si": 16, "O_O_bonds": 0}, "structure_from_the_learned_potentials": {"cell_angstrom": [10.5, 10.5, 28.0], "elements": "O Si O O O Si Si Si Si O O Si O O Si O O Si O O O Si O O O O O Si Si Si O O O O O Si O Si O Si O O O Si Si O O O Si Si O O Si O Si O O O O O O Si O O Si O O O O O O Si Hf O O Hf O Hf O Hf O O Hf O Hf O O O O O Hf Hf Hf O O Hf O O O Hf O Hf O Hf O O O O Hf Hf Hf Hf O Hf O O O Hf O O O O O Hf O Hf O O O O Hf O O O O Hf O O O O O Hf O O O O Mg Mg Li Li Mg Mg Mg O O Mg O O O", "tags": "000101101000011110101101111000110100010111000001100111101000011001010111222211211122221111112221221122221111221112222112212122111112211121222211111111111111111", "positions_angstrom": [[9.705, 2.914, 5.312], [5.353, 4.503, 6.723], [2.316, 9.972, 5.837], [6.085, 3.871, 10.688], [0.91, 6.389, 7.653], [8.408, 4.056, 13.74], [8.191, 9.132, 15.24], [0.956, 6.766, 6.053], [2.033, 7.37, 11.626], [6.154, 0.969, 7.918], [7.594, 1.298, 5.75], [10.492, 2.656, 8.462], [0.578, 3.699, 7.367], [7.443, 9.094, 9.776], [4.978, 2.713, 10.993], [1.561, 7.253, 10.049], [2.029, 10.052, 10.147], [9.18, 1.547, 6.089], [4.749, 10.06, 10.21], [6.654, 5.392, 6.344], [1.131, 3.836, 11.844], [3.338, 9.918, 11.057], [1.204, 1.643, 8.84], [5.876, 0.889, 15.213], [6.81, 4.071, 13.986], [5.592, 1.793, 12.151], [8.878, 2.832, 14.763], [7.882, 5.614, 7.349], [3.874, 9.891, 6.373], [2.011, 6.292, 8.838], [8.913, 3.675, 12.215], [6.48, 6.373, 9.995], [5.508, 2.968, 6.206], [2.764, 5.917, 11.939], [10.183, 0.298, 5.739], [0.75, 9.684, 6.302], [4.953, 0.424, 5.671], [7.616, 7.464, 9.562], [9.308, 1.839, 7.687], [2.448, 4.546, 11.162], [9.899, 10.242, 9.953], [3.618, 3.479, 11.507], [0.666, 5.363, 5.23], [6.073, 1.426, 6.353], [3.725, 6.947, 6.536], [9.153, 5.271, 6.504], [5.13, 4.514, 8.344], [2.231, 4.827, 9.566], [10.395, 4.443, 17.806], [10.303, 4.247, 6.046], [4.221, 5.457, 6.078], [9.951, 3.264, 9.858], [0.846, 0.077, 9.252], [8.859, 9.49, 12.246], [6.318, 4.819, 9.434], [3.804, 10.355, 7.937], [0.069, 1.611, 11.984], [2.442, 7.147, 5.6], [4.506, 8.368, 6.298], [0.769, 9.697, 7.935], [0.193, 8.203, 5.836], [8.854, 9.246, 10.666], [7.663, 9.321, 16.806], [7.91, 7.113, 7.999], [4.909, 0.551, 8.887], [3.278, 8.43, 11.685], [7.689, 4.542, 8.57], [4.564, 1.976, 9.609], [3.37, 6.848, 8.132], [3.135, 0.595, 12.156], [8.949, 7.513, 10.6], [10.2, 3.086, 11.448], [0.982, 6.575, 22.331], [0.973, 2.573, 20.763], [0.981, 5.098, 20.947], [4.48, 1.321, 22.344], [9.549, 1.577, 18.35], [0.863, 7.714, 18.527], [2.731, 5.424, 22.763], [2.743, 5.829, 16.449], [9.034, 5.574, 13.939], [1.212, 5.586, 15.218], [6.229, 3.984, 21.237], [6.231, 0.173, 22.77], [0.978, 1.318, 22.343], [7.977, 10.352, 20.949], [4.746, 9.047, 16.886], [7.732, 1.524, 16.825], [2.75, 8.808, 19.066], [1.932, 7.77, 16.86], [4.979, 8.241, 15.076], [4.512, 2.862, 18.47], [7.98, 6.574, 22.334], [4.476, 7.822, 20.756], [0.98, 10.353, 20.942], [9.966, 6.29, 15.623], [2.728, 2.615, 22.718], [7.975, 2.574, 20.758], [3.355, 2.183, 14.322], [2.37, 2.166, 16.133], [6.232, 7.864, 22.711], [7.979, 1.323, 22.342], [4.48, 10.349, 20.955], [2.73, 3.983, 21.242], [9.551, 4.015, 19.113], [3.301, 3.884, 16.654], [2.706, 3.261, 19.147], [4.006, 9.522, 14.11], [6.229, 9.236, 21.239], [9.729, 9.239, 21.228], [9.843, 1.511, 16.281], [4.628, 0.873, 13.644], [9.275, 8.018, 14.775], [4.48, 6.569, 22.338], [2.723, 7.867, 22.709], [9.722, 2.619, 22.72], [7.975, 7.824, 20.749], [6.005, 0.301, 17.188], [6.592, 6.943, 18.106], [9.731, 5.429, 22.761], [4.479, 5.098, 20.948], [0.999, 5.636, 18.061], [9.73, 7.87, 22.699], [4.625, 7.924, 18.66], [4.476, 2.57, 20.758], [2.728, 9.235, 21.234], [6.028, 3.495, 16.928], [4.11, 6.141, 18.023], [0.652, 3.173, 17.081], [9.574, 7.339, 17.421], [8.043, 8.214, 18.515], [9.731, 0.175, 22.759], [6.23, 5.423, 22.762], [9.862, 9.02, 19.158], [6.824, 8.656, 14.484], [7.775, 2.609, 18.586], [2.725, 0.172, 22.762], [6.239, 9.268, 19.061], [7.979, 5.102, 20.946], [0.982, 7.824, 20.745], [6.226, 2.615, 22.713], [9.728, 3.986, 21.243], [6.211, 4.017, 19.218], [4.028, 1.264, 17.242], [6.115, 1.439, 18.828], [8.998, 0.027, 14.985], [1.816, 1.933, 12.987], [6.888, 2.657, 15.404], [2.598, 9.793, 17.304], [5.162, 4.85, 14.27], [9.438, 7.488, 12.786], [5.948, 5.248, 17.701], [0.965, 1.903, 18.897], [1.29, 0.75, 17.187], [9.214, 4.813, 16.742], [9.66, 0.504, 13.241], [0.8, 7.675, 12.549], [0.841, 1.633, 14.765], [4.277, 6.376, 15.153]]}, "structure_after_r2SCAN": {"cell_angstrom": [10.5, 10.5, 28.0], "elements": "O Si O O O Si Si Si Si O O Si O O Si O O Si O O O Si O O O O O Si Si Si O O O O O Si O Si O Si O O O Si Si O O O Si Si O O Si O Si O O O O O O Si O O Si O O O O O O Si Hf O O Hf O Hf O Hf O O Hf O Hf O O O O O Hf Hf Hf O O Hf O O O Hf O Hf O Hf O O O O Hf Hf Hf Hf O Hf O O O Hf O O O O O Hf O Hf O O O O Hf O O O O Hf O O O O O Hf O O O O Mg Mg Li Li Mg Mg Mg O O Mg O O O", "tags": "000101101000011110101101111000110100010111000001100111101000011001010111222211211122221111112221221122221111221112222112212122111112211121222211111111111111111", "positions_angstrom": [[9.705, 2.914, 5.312], [5.353, 4.503, 6.723], [2.316, 9.972, 5.837], [6.095, 3.892, 10.672], [0.91, 6.389, 7.653], [8.615, 4.201, 13.751], [8.52, 9.316, 15.189], [0.956, 6.766, 6.053], [2.083, 7.418, 11.598], [6.154, 0.969, 7.918], [7.594, 1.298, 5.75], [10.492, 2.656, 8.462], [0.578, 3.699, 7.367], [7.476, 9.088, 9.782], [5.009, 2.72, 10.954], [1.572, 7.272, 10.034], [2.082, 10.099, 10.169], [9.18, 1.547, 6.089], [4.806, 10.061, 10.195], [6.654, 5.392, 6.344], [1.198, 3.87, 11.837], [3.408, 9.942, 11.07], [1.204, 1.643, 8.84], [6.21, 0.993, 15.138], [7.028, 4.178, 14.002], [5.724, 1.775, 12.028], [9.19, 3.098, 14.836], [7.882, 5.614, 7.349], [3.874, 9.891, 6.373], [2.011, 6.292, 8.838], [9.057, 3.724, 12.239], [6.48, 6.39, 9.986], [5.508, 2.968, 6.206], [2.775, 5.953, 11.918], [10.183, 0.298, 5.739], [0.75, 9.684, 6.302], [4.953, 0.424, 5.671], [7.631, 7.46, 9.558], [9.308, 1.839, 7.687], [2.501, 4.574, 11.151], [9.945, 10.23, 9.964], [3.644, 3.47, 11.496], [0.666, 5.363, 5.23], [6.073, 1.426, 6.353], [3.725, 6.947, 6.536], [9.153, 5.271, 6.504], [5.13, 4.514, 8.344], [2.258, 4.836, 9.556], [10.76, 4.606, 17.75], [10.303, 4.247, 6.046], [4.221, 5.457, 6.078], [9.985, 3.251, 9.874], [0.888, 0.076, 9.258], [8.938, 9.426, 12.221], [6.32, 4.837, 9.427], [3.804, 10.355, 7.937], [0.243, 1.608, 11.976], [2.442, 7.147, 5.6], [4.506, 8.368, 6.298], [0.769, 9.697, 7.935], [0.193, 8.203, 5.836], [8.901, 9.209, 10.642], [8.054, 9.52, 16.758], [7.91, 7.113, 7.999], [4.909, 0.551, 8.887], [3.35, 8.437, 11.641], [7.689, 4.542, 8.57], [4.544, 1.983, 9.584], [3.37, 6.848, 8.132], [3.27, 0.607, 12.182], [8.994, 7.481, 10.549], [10.297, 3.07, 11.465], [1.428, 6.716, 22.284], [1.419, 2.714, 20.716], [1.427, 5.239, 20.9], [4.926, 1.462, 22.296], [9.954, 1.633, 18.275], [1.262, 7.876, 18.495], [3.177, 5.566, 22.716], [3.063, 6.028, 16.41], [9.232, 5.733, 13.894], [1.493, 5.84, 15.185], [6.675, 4.125, 21.19], [6.677, 0.314, 22.722], [1.424, 1.459, 22.296], [8.423, 10.493, 20.902], [5.125, 9.182, 16.833], [8.048, 1.758, 16.789], [3.181, 8.965, 19.039], [2.326, 7.978, 16.842], [5.332, 8.326, 15.046], [4.938, 3.029, 18.378], [8.426, 6.715, 22.286], [4.922, 7.963, 20.708], [1.426, 10.494, 20.894], [10.238, 6.459, 15.577], [3.174, 2.756, 22.67], [8.421, 2.715, 20.71], [3.67, 2.227, 14.27], [2.702, 2.305, 16.069], [6.678, 8.005, 22.664], [8.425, 1.464, 22.294], [4.926, 10.49, 20.907], [3.176, 4.124, 21.194], [9.991, 4.098, 19.077], [3.498, 4.087, 16.451], [3.135, 3.423, 19.056], [4.342, 9.537, 14.015], [6.675, 9.377, 21.192], [10.175, 9.38, 21.18], [10.155, 1.712, 16.152], [4.909, 0.904, 13.608], [9.617, 8.21, 14.742], [4.926, 6.71, 22.291], [3.169, 8.008, 22.661], [10.168, 2.76, 22.672], [8.421, 7.965, 20.701], [6.352, 0.446, 17.145], [7.009, 7.12, 18.062], [10.177, 5.57, 22.714], [4.925, 5.239, 20.901], [1.359, 5.796, 18.038], [10.176, 8.01, 22.651], [5.029, 8.07, 18.614], [4.922, 2.711, 20.711], [3.174, 9.376, 21.186], [6.062, 3.803, 16.699], [4.494, 6.292, 17.982], [0.951, 3.328, 16.997], [9.961, 7.526, 17.366], [8.452, 8.4, 18.469], [10.177, 0.316, 22.712], [6.676, 5.564, 22.714], [10.282, 9.179, 19.12], [7.169, 8.763, 14.464], [8.27, 2.655, 18.64], [3.171, 0.313, 22.715], [6.647, 9.438, 19.01], [8.425, 5.242, 20.899], [1.428, 7.964, 20.698], [6.672, 2.756, 22.665], [10.174, 4.127, 21.195], [6.721, 4.131, 19.105], [4.43, 1.442, 17.18], [6.51, 1.596, 18.765], [9.303, 0.211, 14.858], [2.068, 2.057, 12.939], [7.152, 2.801, 15.4], [2.977, 9.934, 17.266], [5.37, 4.668, 14.913], [9.516, 7.479, 12.774], [6.374, 5.423, 17.671], [1.373, 2.054, 18.828], [1.714, 0.908, 17.145], [9.523, 5.021, 16.773], [10.108, 0.212, 13.098], [0.872, 7.84, 12.514], [1.151, 1.784, 14.713], [4.611, 6.5, 15.157]]}, "run_times": ["melt and quench of 2 cells with the learned potential PET-MAD, 64 runs (159 atoms): 2,486 to 4,878 s each on 4 vCPUs (AMD EPYC, Intel Xeon).", "r²SCAN relaxation, 127 runs (159 atoms): 87 to 1,360 s each on 16 vCPUs (AMD EPYC, Intel Xeon).", "HSE06 single point, 4 runs (159 atoms): 569 to 758 s each on 16 vCPUs (Intel Xeon)."]}